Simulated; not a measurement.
{"material": "amorphous Sn₆₁Zn₃₉ oxide", "nominal_atomic_percent": {"O": 61.69, "Sn": 23.37, "Zn": 14.94}, "how_its_cells_were_made": "The learned potential PET-MAD-S 1.6 cooled 6 melts of about 100 atoms (starting temperature 3200 to 3500 K) at 70 to 77 K/ps, with its pressure corrected to DFT's, to 45% of their starting temperature, and then to 300 K in a few ps. VASP, in r²SCAN+rVV10 without spin, then relaxed each glass's atoms and volume at 0 K. Springs kept the hot anions from pairing. So fast a quench leaves more disorder than a real glass has, and the composition may really crystallise or unmix.", "cells": 6, "density": {"method": "The volume that VASP's r²SCAN+rVV10 gave after the learned potential's quench.", "known_error": "It was 4% from the measured density (root mean square) in 45 oxide glasses and dense films.", "g_per_cm3": 6.37}, "thermal_conductivity": {"method": "Calculated by the harmonic theory of Allen and Feldman, in r²SCAN+rVV10 without spin, by our plane-wave PAW DFT code. That relaxed each cell's atoms again at its volume, to 0.003 eV/Å, and found its force constants by perturbation theory, at 500 eV and Γ. They were interpolated to 4×4×4 wavevectors, with the long-ranged forces of the Born charges. A mode's diffusivity sums its couplings to the others by the heat flux, and we gave that sum's delta function a Gaussian's standard deviation of 1 to 1.1 meV, which is four spacings of the lower half of the modes. The modes have Bose–Einstein statistics, and the structure is frozen at every temperature. Anharmonicity, the long free paths of sound waves, any electrons' heat and a film's interfaces are left out.", "known_error": "It usually reads low, and it failed its check on films. For about 55 bulk oxide glasses at room temperature, it gave a median 0.8 of the measured value, and 0.65 to 1.1 for eight in ten. About a quarter of those were measured as diffusivities, which we multiplied by our own heat capacities. For 19 oxide and nitride films the median was 0.8 too, but that range was 0.5 to 1.6, and it predicted the changes between one laboratory's films no better than assuming none. In–Zn and In–Ga–Zn oxides read 0.45 to 0.75, and no oxide of Hf or Zr could be checked. Other temperatures are nearly unchecked, and the cold values can be much lower still, as Si₃N₄'s was at 100 K.", "numerical_tests": "In tests on three to fourteen oxide cells each, other k-points, a higher cutoff or HSE06 moved the value at 300 K by under 2%. Twice the atoms moved Al₂O₃'s by 2%, and SiO₂'s by −1 ± 8%. VASP's force constants, with our own sum, agreed within 3% in two cells.", "cautions": ["Some of these results are doubtful; see the notes after them."], "at_300_k_w_per_m_k": 0.815, "its_standard_error_over_the_cells": 0.01, "by_cell_at_300_k_w_per_m_k": {"1": 0.845, "2": 0.841, "3": 0.793, "4": 0.805, "5": 0.815, "6": 0.791}, "thermal_diffusivity_at_300_k_mm2_per_s": 0.316, "by_temperature_w_per_m_k": {"100 K": 0.45, "150 K": 0.597, "200 K": 0.698, "250 K": 0.767, "300 K": 0.815, "400 K": 0.874, "500 K": 0.905, "600 K": 0.924}, "notes_on_the_results": {"cautions": ["In cells 4 and 6, the Bragg reflections are near or over our limit for a glass, so there may be some crystalline order."]}}, "minimum_thermal_conductivity": {"method": "Cahill and Pohl's formula, for comparison, with the speeds of sound from Voigt's averages of VASP's r²SCAN+rVV10 elastic constants. For those a learned potential proposed how the ions follow a strain.", "known_error": "For about 75 oxides and nitrides, the value at 300 K was a median 1.0 times the measured one, and 0.7 to 1.6 for eight in ten. Such cells' Young's moduli average about a fifth under the measured ones, so the speeds are probably a tenth low.", "longitudinal_and_transverse_speeds_km_per_s": [5.29, 2.65], "at_300_k_w_per_m_k": 0.97, "at_high_temperature_w_per_m_k": 1.1}, "thermodynamics": {"method": "Our harmonic sums over the same r²SCAN+rVV10 modes of our DFT code, at constant volume.", "known_error": "They weren't checked against measurements. They leave out anharmonicity, expansion, the glass transition and the configurational entropy.", "heat_capacity_j_per_g_k": {"100 K": 0.177, "150 K": 0.26, "200 K": 0.324, "250 K": 0.371, "300 K": 0.405, "400 K": 0.449, "500 K": 0.474, "600 K": 0.488}, "vibrational_entropy_at_300_k_j_per_k_and_mole_of_atoms": 20.9, "zero_point_energy_mev_per_atom": 65.2}, "vibrations": {"method": "Our sums over the same harmonic r²SCAN+rVV10 modes and Allen–Feldman diffusivities of our DFT code, with the cells pooled. A participation ratio is 1 where all atoms share a mode's energy equally.", "known_error": "They weren't checked against measurements. In four cells of various glasses, VASP's wavenumbers agreed within about 5 cm⁻¹ (root mean square). So small a cell describes the lowest band poorly, and overstates a localised mode's participation ratio.", "columns": ["per cent of the modes", "their mean diffusivity in mm²/s", "per cent of the conductivity at 300 K", "their mean participation ratio at Γ", "per cent of the infrared intensity at Γ, by the Born charges of every cell"], "by_wavenumber_per_cm": {"0 to 50": [1.5, 0.959, 6.1, 0.14, 0.2], "50 to 100": [8.2, 0.47, 15.6, 0.26, 1.2], "100 to 150": [11.4, 0.397, 18.1, 0.31, 2.2], "150 to 200": [9.9, 0.385, 14.7, 0.37, 4.4], "200 to 250": [9.1, 0.332, 11.3, 0.4, 6.1], "250 to 300": [8.2, 0.254, 7.4, 0.39, 8.9], "300 to 350": [6.6, 0.201, 4.5, 0.32, 9.2], "350 to 400": [5.4, 0.207, 3.6, 0.25, 10.2], "400 to 450": [5.8, 0.225, 3.8, 0.24, 13.8], "450 to 500": [6.2, 0.235, 4.0, 0.25, 10.5], "500 to 550": [6.2, 0.246, 3.8, 0.26, 10.1], "550 to 600": [5.6, 0.223, 2.8, 0.23, 8.1], "600 to 650": [5.4, 0.198, 2.2, 0.2, 6.2], "650 to 700": [4.8, 0.167, 1.5, 0.16, 4.4], "700 to 750": [3.5, 0.088, 0.5, 0.1, 2.7], "750 to 800": [1.8, 0.036, 0.1, 0.04, 1.3], "800 to 850": [0.4, 0.013, 0.0, 0.02, 0.4]}}, "dielectric_response": {"method": "Perturbation theory in r²SCAN+rVV10 by our DFT code, on a shifted 2×2×2 mesh, with the ions' part from the harmonic modes at Γ. One soft mode can dominate that part in a cell, so these are medians over every cell.", "known_error": "These weren't themselves checked against measurements. In 356 oxide cells both constants were a median 2% above those of a method in VASP, whose static constant erred by about 25% against measured oxides. That one was 1.6 to 1.8 times too high for five of nine films with much La or Zr, and only 0.4 to 0.6 of the four highest measured constants, those of Nb₂O₅, SrTa₂O₆, LaLuO₃ and a bismuth borate.", "electronic_dielectric_constant": 4.32, "static_dielectric_constant": 15.3, "mean_born_charges_e": {"O": -2.07, "Sn": 4.04, "Zn": 2.22}}, "run_times": ["r²SCAN+rVV10 relaxation, perturbation theory with a field and Allen–Feldman sums in our DFT code, 6 runs (99 to 102 atoms): 610 to 771 s each on 16 vCPUs (AMD EPYC)."]}